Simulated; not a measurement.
{"formula": "Fe2Co2Ni5", "space_group": "C2/m", "property": "plasma frequency and Fermi velocity", "method": {"name": "r²SCAN", "program": "The DFT code and BoltzTraP2 26.3.1", "known_error": "In our tests on 28 metals, its plasma frequencies missed the measured ones by 13% in the median and were mostly too high, most of all in the magnets Fe and FeSn, at 1.7 and 2.6 times the measured."}, "notes": ["BoltzTraP2 interpolated the bands from 13300 irreducible k-points. The sums over the Fermi surface are at 300 K, without spin–orbit coupling. The plasma frequency is Drude's, unscreened. All electrons are taken to have one mean free path λ, which isn't calculated. Correlations that make electrons heavier are left out.", "These are the figures of the magnetic order that is given, and can change much with that order.", "The remaining notes are on the crystal's structure and ground state.", "r²SCAN puts the magnetic metals Cr, Fe and Co too low in energy beside many of their compounds, so one that has been made can seem unstable, most of all where that element is among its competing phases.", "r²SCAN can give a metal moments that are too large, or that the real one lacks, and can choose the wrong order."], "values": {"plasma_frequency_eV": 6.05, "rms_fermi_velocity_1e5_m_per_s": 4.44, "resistivity_times_mean_free_path_1e-16_ohm_m2": 9.46, "lowest_plasma_frequency_eV": 5.94, "highest_plasma_frequency_eV": 6.13, "resistivity_times_mean_free_path_along_best_axis_1e-16_ohm_m2": 8.79, "resistivity_times_mean_free_path_along_worst_axis_1e-16_ohm_m2": 10.6, "spin_polarisation_of_current_percent": 82}, "structure": {"cell": {"a": 10.535, "b": 3.466, "c": 5.682, "beta": 109.09}, "sites": [["Fe", "4i", 0.4403, 0, 0.6695], ["Co", "4i", 0.224, 0, 0.3236], ["Ni", "2a", 0, 0, 0], ["Ni", "4i", 0.1106, 0, 0.6691], ["Ni", "4i", 0.3326, 0, 0.9985]], "relaxed_in": "r²SCAN", "starting_structure": "a calculated one from the Alexandria database"}, "ground_state": {"method": "r²SCAN", "program": "dft", "energy_above_hull_meV_per_atom": 67, "magnetic_order": "ferromagnetic"}, "notes_on_the_results": {"notes": ["The plasma frequency is 6.13 eV at 3° from a, 6.08 along b and 5.94 at 3° from the normal to the ab plane, with a root mean square of 6.05.", "The resistivity times λ is 8.79 × 10⁻¹⁶ Ω m² along b, 9.16 at 4° from a and 10.6 at 4° from the normal to the ab plane, with a harmonic mean of 9.46.", "The mean plasma frequency is 5.77 eV for the majority spin and 1.82 eV for the minority spin, which add in squares. In these sums the two spins have 0.14 and 0.64 states per eV and atom, with root-mean-square velocities of 10.1 and 1.47 × 10⁵ m/s. With one relaxation time, the current's spin polarisation is 82%, in favour of the majority spin."]}, "run_times": {"this_property": ["r²SCAN single point with band energies, 54 runs (9 atoms, 972 k-points, spin-polarised): from 22 s (bands at 307 k-points) to 1.7 min (bands at 416 k-points) on 16 vCPUs, summing to 42 min.", "BoltzTraP2, band interpolation and Boltzmann transport, 3 runs (9 atoms, 14 bands): from 34 s (218 irreducible k-points) to 55 s (1,513 irreducible k-points) on 4 vCPUs (AMD EPYC), summing to 2.1 min.", "BoltzTraP2, band interpolation and Boltzmann transport, 2 runs (9 atoms, 14 bands): 2.2 min (4,521 irreducible k-points) and 9.3 min (13,300 irreducible k-points) on 32 vCPUs.", "Together these used 17 vCPU-hours."]}}